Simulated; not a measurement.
{"formula": "C17H12BrFN2O2", "space_group": "P-1", "property": "relaxed structure and formation energy", "method": {"name": "r²SCAN+rVV10", "program": "dft", "known_error": "On molecular and organic crystals with hydrogen in our tests, none with a Hubbard U, it put 14 formation energies 0.1 eV per atom below their measured enthalpies, and made volumes 5% too small, on average. Its competing phases and elements may have used any of our builds. Put on one zero, their energies agreed within 0.13 meV per atom in nine of ten, but about one magnetic run in fifty ended in another state."}, "notes": ["The hull is built from a list of measured and predicted phases of these elements, in the same method. Most of those were relaxed by a learned potential and then loosely by DFT, which in a few left the potential's cell as it was.", "The formation energy leaves out zero-point energy, which matters with so much hydrogen, and in our tests those of compounds rich in N–H bonds lay 0.06 to 0.19 eV per atom below their measured enthalpies.", "The cohesive energy is relative to free atoms, and not to free molecules.", "An organic compound can lie far above the hull and still keep, since its bonds change only over high barriers.", "The groups are judged by their atoms' distances, and leave out bonds to metals.", "A label such as C1 counts that element's sites, in the structure's order.", "The formation energy is relative to graphite, H₂ molecules, O₂ molecules, N₂ molecules, solid Br₂ and F₂ molecules.", "Our list of phases has no other structure of this formula, so none was compared.", "In a crystal of molecules, the gap in r²SCAN+rVV10 was typically 35 to 45% narrower than by G₀W₀ in our tests."], "caution": "Some of these results are doubtful; see the notes after them.", "values": {"formation_energy_eV_per_atom": -0.181, "energy_above_hull_meV_per_atom": 270, "cohesive_energy_eV_per_atom": 5.23, "band_gap_eV": 2.18, "gap_is_direct": false, "least_direct_gap_eV": 2.4, "density_g_per_cm3": 1.71, "volume_Å3_per_atom": 10.43, "magnetic_order": "none", "covalent_groups_of_non_metals_per_formula_unit": {"C17H12BrFN2O2": 1}, "dimensions_of_bonding": 0, "is_polar": false, "nearest_neighbours_Å": {"H–N": 1.02, "C–H": 1.08, "C–O": 1.22, "C–C": 1.35, "C–F": 1.35, "C–N": 1.36, "C–Br": 1.9}, "neighbours": {"C1 and C17": "3 C at 1.39 to 1.50 Å", "C2": "1 O at 1.22 Å, 1 N at 1.39 Å and 1 C at 1.48 Å", "C3, C4, C5, C7, C11, C13, C14, C15 and C16": "1 H at 1.08 to 1.09 Å and 2 C at 1.35 to 1.44 Å (C–C–C 118 to 132°)", "C6": "2 H at 1.09 Å (109° apart), 1 N at 1.45 Å and 1 C at 1.50 Å (N–C–C 112°)", "C8": "2 C at 1.35 and 1.48 Å and 1 N at 1.39 Å", "C9": "1 F at 1.35 Å and 2 C at 1.38 and 1.39 Å", "C10": "1 O at 1.23 Å and 2 N at 1.36 and 1.38 Å", "C12": "2 C at 1.39 Å (122° apart) and 1 Br at 1.90 Å", "H1, H2, H3, H4, H5, H6, H7, H8, H9, H10 and H11": "1 C at 1.08 to 1.09 Å", "H12": "1 N at 1.02 Å, facing 1 O at 1.80 Å (N–H···O 166°)", "O1 and O2": "1 C at 1.22 to 1.23 Å", "N1": "3 C (1 at 1.38, 1 at 1.39 and 1 at 1.45 Å)", "N2": "1 H at 1.02 Å and 2 C at 1.36 and 1.39 Å (C–N–C 111°)", "Br": "1 C at 1.90 Å", "F": "1 C at 1.35 Å"}, "lowest_mixture_of_other_formulas": [{"formula": "C", "share_of_atoms": 0.486}, {"formula": "H2O", "space_group": "R-3", "share_of_atoms": 0.171, "formation_energy_eV_per_atom": -1.067, "structure_is_from": "the Materials Project"}, {"formula": "NH4Br", "space_group": "P-43m", "share_of_atoms": 0.171, "formation_energy_eV_per_atom": -0.6, "structure_is_from": "the Materials Project"}, {"formula": "NH4F", "space_group": "P-43m", "share_of_atoms": 0.171, "formation_energy_eV_per_atom": -0.962, "structure_is_from": "our own calculations"}], "energy_above_that_mixture_meV_per_atom": 270}, "structure": {"cell": {"a": 4.788, "b": 11.176, "c": 14.373, "alpha": 81.59, "beta": 81.38, "gamma": 75.04}, "sites": [["C", "2i", 0.0316, 0.1026, 0.1886], ["C", "2i", 0.0459, 0.2145, 0.3934], ["C", "2i", 0.0183, 0.2229, 0.1436], ["C", "2i", 0.1311, 0.7331, 0.935], ["C", "2i", 0.1076, 0.9738, 0.8459], ["C", "2i", 0.1923, 0.0577, 0.2743], ["C", "2i", 0.1695, 0.3406, 0.7311], ["C", "2i", 0.1773, 0.7699, 0.5231], ["C", "2i", 0.1817, 0.4504, 0.7626], ["C", "2i", 0.191, 0.9418, 0.5869], ["C", "2i", 0.2288, 0.672, 0.4728], ["C", "2i", 0.2637, 0.8121, 0.9689], ["C", "2i", 0.255, 0.932, 0.9252], ["C", "2i", 0.3609, 0.2978, 0.654], ["C", "2i", 0.3789, 0.519, 0.72], ["C", "2i", 0.4324, 0.5245, 0.3572], ["C", "2i", 0.4357, 0.6354, 0.3921], ["H", "2i", 0.0085, 0.2915, 0.7665], ["H", "2i", 0.139, 0.64, 0.9703], ["H", "2i", 0.0875, 0.6096, 0.4998], ["H", "2i", 0.1005, 0.0672, 0.811], ["H", "2i", 0.1282, 0.2825, 0.1698], ["H", "2i", 0.2428, 0.9562, 0.288], ["H", "2i", 0.2785, 0.4709, 0.3909], ["H", "2i", 0.3948, 0.0879, 0.2648], ["H", "2i", 0.3445, 0.2128, 0.6304], ["H", "2i", 0.3585, 0.993, 0.9522], ["H", "2i", 0.3856, 0.604, 0.7464], ["H", "2i", 0.4736, 0.8908, 0.4685], ["O", "2i", 0.2161, 0.278, 0.3594], ["O", "2i", 0.2607, 0.0348, 0.6022], ["N", "2i", 0.0244, 0.108, 0.3589], ["N", "2i", 0.3041, 0.8701, 0.5149], ["Br", "2i", 0.4552, 0.7553, 0.0796], ["F", "2i", -0.006, 0.4912, 0.8374]], "relaxed_in": "r²SCAN+rVV10", "before_relaxation": {"source": "a measured one from the Crystallography Open Database", "space_group": "P-1", "cell": {"a": 5.175, "b": 11.172, "c": 14.057, "alpha": 82.46, "beta": 81.7, "gamma": 77.03}, "sites": [["C", "2i", 0.023, 0.0997, 0.188], ["C", "2i", 0.026, 0.2133, 0.3981], ["C", "2i", 0.037, 0.2126, 0.137], ["C", "2i", 0.095, 0.745, 0.9421], ["C", "2i", 0.126, 0.9702, 0.8442], ["C", "2i", 0.161, 0.0566, 0.2763], ["C", "2i", 0.186, 0.344, 0.7285], ["C", "2i", 0.189, 0.7677, 0.5205], ["C", "2i", 0.199, 0.4501, 0.7633], ["C", "2i", 0.2, 0.9414, 0.5845], ["C", "2i", 0.239, 0.6705, 0.4685], ["C", "2i", 0.243, 0.8185, 0.9727], ["C", "2i", 0.26, 0.9296, 0.9239], ["C", "2i", 0.366, 0.3031, 0.653], ["C", "2i", 0.388, 0.5175, 0.725], ["C", "2i", 0.432, 0.5252, 0.3503], ["C", "2i", 0.437, 0.6328, 0.3896], ["H", "2i", 0.0441, 0.2977, 0.7568], ["H", "2i", 0.0851, 0.6661, 0.978], ["H", "2i", 0.1087, 0.6153, 0.4868], ["H", "2i", 0.1335, 0.0507, 0.808], ["H", "2i", 0.1464, 0.2632, 0.1616], ["H", "2i", 0.1988, 0.9694, 0.2874], ["H", "2i", 0.2904, 0.4787, 0.3778], ["H", "2i", 0.3326, 0.0828, 0.2664], ["H", "2i", 0.3614, 0.228, 0.6264], ["H", "2i", 0.3764, 0.9788, 0.9434], ["H", "2i", 0.3965, 0.5946, 0.7519], ["H", "2i", 0.4569, 0.8849, 0.466], ["O", "2i", 0.1891, 0.2754, 0.3658], ["O", "2i", 0.2653, 0.0349, 0.6006], ["N", "2i", 0.0045, 0.1072, 0.3623], ["N", "2i", 0.3114, 0.8686, 0.5136], ["Br", "2i", 0.4214, 0.7614, 0.0837], ["F", "2i", 0.0209, 0.4911, 0.8383]]}}, "measured": ["Measured at 292 K: a = 5.175 Å, b = 11.172 Å, c = 14.057 Å, α = 82.46°, β = 81.70° and γ = 77.03° (Acta Crystallographica C, 1995; COD 2004312). The relaxed volume is 6.4% smaller. In the measured cell, the relaxed fractional coordinates put every atom but H within 0.23 Å of its measured place, and every H within 0.38 Å. A measured place of H is often rough, above all where it was found with X-rays, which hardly see H and put it too near the atom that it is bonded to."], "notes_on_the_results": {"notes": ["DFT reaches this structure both by itself and after a learned potential has taken the relaxation's first steps. No distortion of lower symmetry was looked for, except any that an order of spins or orbitals brings, so the crystal may be unstable against one.", "Its volume ends 6% smaller and its cell's a ends 7% shorter than in the measured structure from which it began. The calculation leaves out thermal and zero-point expansion.", "The strongest bonds, judged by their lengths, form separate C₁₇H₁₂O₂N₂BrF groups, and the shortest contact between those is H–O at 1.80 Å. Between atoms other than H it is O–N at 2.81 Å.", "The NH₄F in the mixture lies 11 meV per atom below a measured form, which is in space group P6_3mc (COD 2107259).", "No moments survive from a start with parallel spins.", "The band gap is indirect, from the zone-boundary point k = (0.5, 0, 0) to Γ. The least direct gap lies at a point near k = (0.06, −0.33, 0.01). Here k is in the reciprocal axes of the conventional cell."]}, "run_times": {"relaxation_and_ground_state": ["The learned potential PET-MAD, first guess at the structure, which DFT may not use (70 atoms): 42 s on 4 vCPUs (Intel Xeon).", "r²SCAN+rVV10 single point, 2 runs (70 atoms, 16 k-points, spin-polarised): 23 to 24 s each on 16 vCPUs (AMD EPYC).", "r²SCAN+rVV10 relaxation, 5 runs (70 atoms): from 13 s (12 k-points, 2 steps) to 2.0 min (16 k-points, 16 steps) on 16 vCPUs, summing to 3.9 min.", "r²SCAN+rVV10 single point with band energies, 4 runs (70 atoms, 16 k-points): from 18 s to 21 s (both of those: bands at 15 k-points) on 16 vCPUs, summing to 81 s.", "Together these used 99 vCPU-minutes."]}}